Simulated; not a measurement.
{"formula": "BaSnS2", "space_group": "P2_1/c", "property": "relaxed structure and ground state", "method": {"name": "rVV10", "program": "VASP 6.6.1", "in_general": "The crystal is relaxed with density functional theory in VASP, a plane-wave PAW code, using rVV10, a nonlocal van der Waals functional, with spin. DFT starts from a learned potential's guess (PET-MAD or PET-OMat) where that lies near the starting structure, and from the starting structure too where the guess goes far. A few collinear magnetic orders are tried wherever a moment survives, and the relaxation keeps the starting symmetry unless such an order lowers it. All this is at 0 K, for perfectly ordered crystals, without zero-point energy, spin–orbit coupling or a Hubbard U. VASP gives the energies, forces and stresses, and our own optimiser moves the atoms and the cell, with the stress corrected for the finite cutoff."}, "values": {"volume_Å3_per_atom": 29.89, "density_g_per_cm3": 4.45, "formation_energy_eV_per_atom": -1.421, "band_gap_eV": 1.61, "least_direct_gap_eV": 1.66, "magnetic_order": "none"}, "structure": {"cell": {"a": 6.171, "b": 12.342, "c": 6.312, "beta": 95.75}, "sites": [["Ba", "4e", 0.0497, 0.1224, 0.2607], ["Sn", "4e", 0.4681, 0.63, 0.7078], ["S", "4e", 0.1087, 0.1231, 0.7661], ["S", "4e", 0.4408, 0.6586, 0.1238]], "relaxed_in": "rVV10", "starting_structure": "a measured one from the Crystallography Open Database", "before_relaxation": {"space_group": "P2_1/c", "cell": {"a": 6.085, "b": 12.14, "c": 6.236, "beta": 97.06}, "sites": [["Ba", "4e", 0.0567, 0.1204, 0.2589], ["Sn", "4e", 0.4588, 0.6307, 0.6982], ["S", "4e", 0.1249, 0.1239, 0.7668], ["S", "4e", 0.4301, 0.6619, 0.1084]]}}, "measured": ["Measured at an unlisted temperature: a = 6.085 Å, b = 12.140 Å, c = 6.236 Å and β = 97.06° (Iglesias and Steinfink, Acta Crystallographica B 29, 1480, 1973; COD 2106986). The relaxed volume is 4.6% larger. In the measured cell, the relaxed fractional coordinates put every atom within 0.12 Å of its measured place."], "notes_on_the_results": {"notes": ["Relaxed BaSnS₂: space group P2_1/c, 16 atoms in the primitive cell, 29.89 Å³ per atom, 4.45 g/cm³", "Neighbours: Ba has 6 S at 3.16 to 3.21 Å. Sn has 3 S (1 at 2.60, 1 at 2.66 and 1 at 2.67 Å) [SnS₃ trigonal pyramid]. S1 has 1 Sn at 2.60 Å and 4 Ba (1 at 3.16, 1 at 3.17 and 2 at 3.18 Å). S2 has 2 Sn at 2.66 and 2.67 Å (108° apart) and 2 Ba at 3.19 and 3.21 Å.", "Formation energy: −1.421 eV per atom, from bcc Ba (space group Im-3m), grey Sn (space group Fd-3m) and orthorhombic S₈ (space group Fddd).", "Magnetism: no moments survive from a start with parallel spins.", "Band gap (rVV10): 1.61 eV, indirect, from a point near k = (0.47, 0, −0.36) to the zone-boundary point k = (0.5, 0, 0). The least direct gap is 1.66 eV, at a point near k = (0.49, 0, −0.37). Here k is in the reciprocal axes of the conventional cell."]}, "run_times": {"this_calculation": ["VASP, rVV10 single point, 2 runs (16 atoms): 61 s (12 k-points, spin-polarised, light settings) and 2.0 min (48 k-points) on 32 vCPUs (AMD EPYC).", "The learned potential PET-OMat, finite-difference Hessian to precondition DFT's relaxation, 2 runs (16 atoms): 9 to 11 s each on 4 vCPUs (AMD EPYC).", "VASP, rVV10 relaxation, 2 runs (16 atoms): 3.4 min (12 k-points, 5 steps) and 5.3 min (48 k-points, 3 steps) on 32 vCPUs (AMD EPYC).", "VASP, rVV10 single point with band energies (16 atoms, 18 k-points, bands at 139 k-points): 9.1 min on 32 vCPUs (AMD EPYC).", "Together these used 11 vCPU-hours."]}}